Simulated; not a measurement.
{"material": "amorphous SiO₂/largely crystalline HfO₂ with an oxide layer of 50% Ca and 50% Sc", "family": "dipole layers between amorphous silica and largely crystalline hafnia", "design": {"dopant": "Sc", "codopant": "Ca", "share": 50}, "added_cations_1e14_per_cm2": {"Ca": 3.63, "Sc": 3.63}, "method": "Learned potentials made this structure. NEP89 quenched the two films, and PET-MAD relaxed them, and then, with every mass set to 25 u, melted the middle of the stack at 5000 K, held it at 3200 K for 4.5 ps, cooled it to 1400 K in 9 ps and then to 100 K, and relaxed it. r²SCAN at 500 eV (PAW, Γ point, dipole correction) then relaxed it for up to 12 steps, towards 0.12 eV/Å. Atoms tagged 0 stayed where the potentials put them, and those tagged 2 moved as one body. The undoped stacks' and crystalline oxides' values were calculated beforehand in the DFT code, with the same PAW files. A threshold shift is the vacuum step of a blank, which is the same stack with a layer of HfO₂, less this stack's.", "check_against_measurements": "This method missed its check: for six elements, differences between mean shifts were 0.32 V off, where 0.25 was allowed and predicting no change gives 0.44. That supports a large change's direction, and not its size. The other quantities are unchecked. No measured shift was compared for Ca. Measured with Sc alone, in other stacks: −0.05 V for a whole film of its oxide, with fixed charge taken out (Adachi et al., ECS Transactions 11(4), 157, 2007).", "limits": "There is no silicon channel, gate metal or fixed charge, and the layer was put at the interface by hand. The potentials have no explicit long-range electrostatics. PET-MAD's energies favour large dipoles more than r²SCAN's do, so it probably exaggerates differences between layers. The slab's free faces can set its gap. The melt's height is fixed by an assumed volume for each oxide, which the added thickness mostly repeats.", "note": "This is one small glass. Its step scatters from glass to glass by 0.6 to 1.2 V, depending on the layer, so only the mean of many is a prediction. A state's shares are as the DFT code divides it among the atoms, and another division would give other shares.", "zero_of_the_shifts": "The blank only adds HfO₂ to HfO₂, which should shift nothing, yet its vacuum step lies 0.26 ± 0.05 V from that of the stack with no layer, for an unknown cause. So the zero of these shifts is unsure by about that much, and those from the blank were mostly more negative than the measured ones.", "threshold_shift_of_all_cells_V": {"mean": -0.496, "standard_error": 0.076, "cells": 128, "mean_from_the_stack_with_no_layer": -0.231}, "r2SCAN": {"vacuum_step_hafnia_less_silica_eV": -1.014, "slab_gap_eV": 3.95, "highest_filled_state_shares": {"O": 0.93, "Si": 0.0, "Hf": 0.04, "Sc": 0.02, "Ca": 0.01}, "lowest_empty_state_shares": {"O": 0.39, "Si": 0.0, "Hf": 0.59, "Sc": 0.01, "Ca": 0.01}, "threshold_shift_V": -0.914, "largest_force_left_eV_per_angstrom": 1.006, "dopants": {"Ca": {"effective_coordination_number": 5.42, "oxygen_bond_angstrom": 2.385, "share_of_its_oxygens_on_Si": 0.37, "share_of_its_oxygens_on_Hf": 0.74}, "Sc": {"effective_coordination_number": 5.14, "oxygen_bond_angstrom": 2.101, "share_of_its_oxygens_on_Si": 0.53, "share_of_its_oxygens_on_Hf": 0.68}}, "Si_O_Si_bridges": 42, "oxygens_on_one_Si": 12, "O_O_bonds": 0}, "structure_from_the_learned_potentials": {"cell_angstrom": [10.5, 10.5, 28.0], "elements": "O O O O Si O O Si Si Si O O Si O O O O Si Si O O O O O Si Si O Si O O O O O Si Si Si O Si Si Si Si O O O O O O Si O O O O O O O O O O Si Si Si O O Si O O Si O O O Si O O O O O Hf O O Hf O O O O Hf O O O O O O O Hf O Hf O Hf O O Hf O O Hf Hf Hf Hf O Hf Hf O O Hf O O Hf O O O O O O Hf Hf O Hf O O O O O Hf Hf Hf O O Hf O Hf O O Hf O O O Sc O O Ca Ca Sc O O Sc Ca O O Sc O Ca O O O", "tags": "101101000001100010010001011001010111111110001101100101011110111010010001211112222122122111112211122211121112211212122121211121121212222212211222111111111111111111", "positions_angstrom": [[1.527, 5.635, 10.838], [8.428, 9.501, 7.268], [1.296, 2.519, 9.397], [0.157, 1.337, 14.454], [6.46, 1.243, 5.792], [8.376, 7.246, 11.61], [7.334, 5.438, 5.509], [0.918, 10.482, 6.306], [5.293, 10.36, 8.036], [8.407, 6.592, 5.967], [3.147, 2.494, 5.875], [9.016, 4.562, 11.913], [7.186, 8.246, 11.129], [2.041, 4.934, 5.845], [6.105, 4.55, 7.758], [6.341, 0.931, 7.384], [5.072, 0.074, 9.623], [0.314, 2.493, 8.119], [7.405, 8.448, 7.964], [1.711, 10.485, 9.94], [0.814, 1.424, 7.028], [8.409, 8.034, 5.137], [5.873, 8.886, 7.575], [4.683, 5.228, 9.988], [0.693, 5.272, 6.713], [4.723, 1.5, 10.338], [5.55, 1.404, 11.761], [3.574, 0.929, 5.92], [9.287, 2.164, 8.512], [5.31, 2.72, 9.457], [3.861, 0.274, 7.396], [2.646, 2.431, 14.442], [2.281, 0.068, 5.408], [0.709, 9.504, 9.136], [10.323, 6.772, 14.506], [1.42, 5.327, 12.468], [5.657, 5.099, 12.5], [0.753, 6.409, 9.544], [9.217, 1.173, 9.84], [8.656, 5.751, 10.924], [1.667, 1.154, 13.876], [7.872, 6.982, 7.459], [10.147, 10.115, 5.357], [5.003, 0.852, 5.122], [7.074, 9.614, 12.022], [0.869, 8.014, 9.759], [0.218, 3.897, 7.378], [7.074, 0.768, 11.873], [3.246, 1.913, 10.734], [9.927, 5.966, 5.942], [1.153, 6.205, 7.94], [5.768, 7.379, 11.323], [7.592, 0.254, 5.131], [8.729, 6.737, 14.368], [3.555, 4.084, 7.886], [7.716, 1.088, 10.415], [1.64, 1.199, 12.298], [7.208, 5.41, 10.259], [1.592, 1.458, 10.67], [6.264, 4.364, 6.127], [5.831, 5.715, 11.03], [9.753, 10.178, 9.45], [9.718, 5.932, 9.718], [4.898, 4.13, 8.799], [10.175, 1.716, 11.054], [6.743, 2.852, 5.677], [3.355, 4.049, 6.26], [0.757, 3.99, 13.178], [0.94, 9.397, 7.51], [4.732, 4.597, 5.571], [8.635, 9.6, 5.659], [7.425, 8.557, 9.572], [4.7, 9.624, 21.063], [8.246, 3.689, 14.574], [0.906, 4.677, 18.518], [3.468, 4.362, 19.156], [10.172, 1.103, 16.553], [7.468, 0.877, 22.822], [2.17, 9.622, 20.857], [0.928, 2.624, 22.445], [7.468, 7.88, 22.834], [4.089, 9.736, 16.803], [7.468, 4.373, 22.829], [5.025, 4.378, 22.871], [4.622, 9.852, 18.727], [5.025, 7.872, 22.874], [4.704, 2.626, 21.058], [8.404, 7.732, 19.25], [6.225, 7.404, 15.011], [8.692, 4.458, 19.159], [0.614, 3.146, 16.312], [6.212, 0.577, 18.902], [6.173, 2.624, 22.451], [9.947, 9.623, 21.066], [4.831, 4.116, 17.267], [5.439, 6.162, 17.631], [7.29, 2.409, 18.726], [5.026, 0.876, 22.874], [7.419, 6.133, 20.874], [6.172, 9.624, 22.455], [8.283, 0.584, 15.626], [3.798, 7.99, 19.177], [7.144, 2.118, 15.268], [0.923, 6.124, 22.447], [2.15, 2.637, 18.707], [1.873, 4.228, 15.224], [0.143, 8.252, 15.072], [3.585, 7.874, 21.342], [6.168, 6.125, 22.455], [9.384, 9.754, 17.468], [8.703, 2.668, 17.189], [8.832, 7.876, 21.356], [2.557, 10.41, 14.435], [7.418, 9.626, 20.869], [7.245, 5.952, 18.736], [4.702, 6.126, 21.055], [10.28, 4.378, 22.876], [8.653, 0.941, 19.333], [2.222, 7.877, 22.821], [3.321, 0.843, 19.212], [9.948, 6.128, 21.061], [9.775, 4.405, 17.318], [7.861, 9.64, 18.736], [0.549, 1.61, 18.459], [3.588, 4.375, 21.339], [6.188, 4.164, 18.863], [6.101, 2.429, 17.034], [2.175, 2.627, 20.857], [3.443, 7.619, 15.267], [2.222, 4.371, 22.814], [2.333, 6.104, 18.513], [3.59, 0.874, 21.34], [8.836, 4.376, 21.354], [10.281, 0.876, 22.874], [9.951, 2.628, 21.062], [0.927, 9.622, 22.446], [0.629, 6.609, 13.096], [8.838, 0.876, 21.351], [2.221, 0.872, 22.81], [2.959, 5.199, 16.679], [4.998, 7.747, 16.476], [2.172, 6.131, 20.861], [10.279, 7.872, 22.878], [7.424, 2.63, 20.868], [1.899, 8.811, 15.868], [5.521, 4.425, 15.357], [0.306, 5.578, 15.572], [8.382, 8.812, 15.43], [4.454, 6.874, 13.442], [9.468, 2.941, 12.913], [7.802, 1.568, 13.056], [1.56, 7.709, 17.698], [3.786, 1.016, 15.732], [4.573, 3.214, 13.216], [6.335, 8.772, 17.72], [1.356, 0.019, 16.703], [7.283, 5.468, 14.977], [2.85, 5.206, 13.307], [0.915, 9.736, 18.822], [3.373, 2.584, 17.063], [5.338, 1.519, 14.621], [8.165, 5.666, 16.916]]}, "structure_after_r2SCAN": {"cell_angstrom": [10.5, 10.5, 28.0], "elements": "O O O O Si O O Si Si Si O O Si O O O O Si Si O O O O O Si Si O Si O O O O O Si Si Si O Si Si Si Si O O O O O O Si O O O O O O O O O O Si Si Si O O Si O O Si O O O Si O O O O O Hf O O Hf O O O O Hf O O O O O O O Hf O Hf O Hf O O Hf O O Hf Hf Hf Hf O Hf Hf O O Hf O O Hf O O O O O O Hf Hf O Hf O O O O O Hf Hf Hf O O Hf O Hf O O Hf O O O Sc O O Ca Ca Sc O O Sc Ca O O Sc O Ca O O O", "tags": "101101000001100010010001011001010111111110001101100101011110111010010001211112222122122111112211122211121112211212122121211121121212222212211222111111111111111111", "positions_angstrom": [[1.745, 5.623, 10.682], [8.428, 9.501, 7.268], [1.287, 2.402, 9.414], [0.143, 1.304, 14.152], [6.46, 1.243, 5.792], [8.376, 7.365, 11.574], [7.334, 5.438, 5.509], [0.918, 10.482, 6.306], [5.293, 10.36, 8.036], [8.407, 6.592, 5.967], [3.147, 2.494, 5.875], [8.813, 4.83, 12.192], [7.179, 8.32, 11.08], [2.041, 4.934, 5.845], [6.105, 4.55, 7.758], [6.341, 0.931, 7.384], [5.084, 0.068, 9.619], [0.314, 2.493, 8.119], [7.405, 8.448, 7.964], [2.109, 10.41, 9.678], [0.814, 1.424, 7.028], [8.409, 8.034, 5.137], [5.873, 8.886, 7.575], [4.731, 5.198, 10.008], [0.693, 5.272, 6.713], [4.906, 1.521, 10.302], [5.648, 1.464, 11.729], [3.574, 0.929, 5.92], [9.287, 2.164, 8.512], [5.413, 2.725, 9.381], [3.861, 0.274, 7.396], [2.622, 2.387, 14.01], [2.281, 0.068, 5.408], [0.834, 9.532, 9.134], [10.472, 6.793, 14.265], [1.566, 5.296, 12.302], [5.872, 5.206, 12.419], [0.838, 6.434, 9.542], [9.164, 1.276, 9.889], [8.689, 5.85, 10.977], [1.628, 1.122, 13.505], [7.872, 6.982, 7.459], [10.147, 10.115, 5.357], [5.003, 0.852, 5.122], [7.008, 9.609, 12.054], [0.934, 8.043, 9.763], [0.218, 3.897, 7.378], [7.129, 0.746, 11.852], [3.436, 1.992, 10.731], [9.927, 5.966, 5.942], [1.153, 6.205, 7.94], [5.772, 7.424, 11.132], [7.592, 0.254, 5.131], [8.883, 6.733, 14.152], [3.555, 4.084, 7.886], [7.648, 0.868, 10.309], [1.412, 1.072, 11.904], [7.315, 5.497, 10.142], [1.951, 1.346, 10.43], [6.264, 4.364, 6.127], [5.946, 5.77, 10.918], [10.019, 10.374, 9.628], [9.836, 5.922, 9.845], [4.898, 4.13, 8.799], [9.663, 2.156, 11.111], [6.743, 2.852, 5.677], [3.355, 4.049, 6.26], [0.844, 3.995, 12.94], [0.94, 9.397, 7.51], [4.732, 4.597, 5.571], [8.635, 9.6, 5.659], [7.496, 8.651, 9.546], [4.899, 9.734, 20.653], [8.295, 3.66, 14.472], [1.11, 4.705, 18.072], [3.658, 4.451, 18.773], [10.237, 1.148, 16.272], [7.668, 0.987, 22.413], [2.37, 9.732, 20.447], [1.128, 2.734, 22.036], [7.668, 7.99, 22.425], [4.202, 9.802, 16.422], [7.668, 4.483, 22.419], [5.225, 4.488, 22.462], [4.766, 9.955, 18.318], [5.224, 7.982, 22.464], [4.903, 2.736, 20.648], [8.565, 7.854, 18.85], [6.269, 7.387, 14.552], [8.913, 4.601, 18.796], [0.606, 3.158, 15.923], [6.373, 0.597, 18.557], [6.373, 2.735, 22.042], [10.146, 9.733, 20.656], [4.979, 4.266, 16.948], [5.621, 6.271, 17.252], [7.363, 2.466, 18.394], [5.226, 0.986, 22.464], [7.619, 6.243, 20.464], [6.372, 9.734, 22.045], [8.243, 0.563, 15.576], [3.975, 8.072, 18.779], [7.129, 2.113, 15.107], [1.123, 6.235, 22.038], [2.213, 2.823, 18.323], [2.05, 4.183, 15.059], [0.245, 8.299, 14.781], [3.785, 7.984, 20.933], [6.367, 6.235, 22.045], [9.692, 9.781, 17.158], [8.731, 2.739, 16.886], [9.032, 7.986, 20.946], [2.56, 10.386, 13.996], [7.618, 9.736, 20.46], [7.441, 6.072, 18.319], [4.902, 6.236, 20.645], [10.48, 4.488, 22.466], [8.805, 1.029, 18.92], [2.421, 7.988, 22.411], [3.518, 0.972, 18.758], [10.148, 6.238, 20.652], [9.829, 4.476, 16.939], [8.047, 9.734, 18.295], [0.678, 1.695, 18.124], [3.788, 4.486, 20.93], [6.392, 4.294, 18.493], [6.033, 2.459, 16.831], [2.375, 2.737, 20.447], [3.532, 7.757, 14.919], [2.421, 4.481, 22.404], [2.498, 6.242, 18.13], [3.79, 0.985, 20.93], [9.036, 4.486, 20.945], [10.481, 0.986, 22.465], [10.15, 2.738, 20.652], [1.126, 9.732, 22.037], [0.792, 6.621, 12.854], [9.038, 0.986, 20.942], [2.421, 0.982, 22.401], [3.176, 5.434, 16.348], [5.157, 7.815, 16.071], [2.372, 6.241, 20.451], [10.479, 7.983, 22.469], [7.623, 2.74, 20.458], [1.994, 8.896, 15.536], [5.671, 4.406, 15.022], [0.523, 5.62, 15.3], [8.442, 8.765, 15.167], [4.396, 7.012, 13.122], [9.489, 3.02, 12.89], [7.823, 1.532, 13.041], [1.682, 7.84, 17.373], [3.665, 1.057, 15.435], [4.671, 3.291, 13.105], [6.571, 8.875, 17.166], [1.589, 0.225, 16.31], [7.338, 5.432, 14.206], [2.987, 5.16, 13.149], [1.142, 9.875, 18.463], [3.271, 2.894, 16.509], [5.304, 1.559, 14.445], [8.341, 5.789, 16.558]]}, "run_times": ["melt and quench of 2 cells with the learned potential PET-MAD, 64 runs (162 atoms): 2,606 to 8,072 s each on 4 vCPUs (AMD EPYC, Intel Xeon).", "r²SCAN relaxation, 128 runs (162 atoms): 84 to 991 s each on 16 vCPUs (AMD EPYC, Intel Xeon).", "HSE06 single point, 4 runs (162 atoms): 425 to 813 s each on 16 vCPUs (AMD EPYC, Intel Xeon)."]}